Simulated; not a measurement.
{"formula": "SrO2", "space_group": "Pnma", "property": "point defect", "of": {"defect": "Sr vacancy"}, "method": {"name": "HSE06 supercell at one k-point, with the atoms held where r²SCAN left them after a search in PBEsol, and corrected for its size", "program": "VASP 6.6.1, with our DFT code for the band gap and the permittivities, and pydefect 0.10.1 for the correction", "known_error": "This sort of defect wasn't checked systematically, but donors' levels deeper than 0.1 eV were 0.3 eV from measured ones on average, and anion vacancies' 0.5 eV."}, "notes": ["Charges from +2 to −2 were calculated, in a supercell of 48 atoms whose images lie 9.8 Å apart. There, at one mean-value k-point, away from Γ, VASP relaxed eight defect structures with PBEsol, and then, with r²SCAN, the best at each charge that the defect held. A relaxation stops, often at its first step in the second functional, once it is predicted to gain under 4 meV more in the first or 8 meV in the second, and that gain is counted. One that runs out of steps may have up to 50 meV left. The size correction (after Kumagai and Oba) uses a static permittivity of 7.8 to 10.2 by axis.", "VASP then ran HSE06 on one of the defect's structures and on the perfect cell, with the atoms held. Those are the states that were stable in r²SCAN or might become so, and the hybrid hasn't tested any other charge. The valence-band top is the perfect cell's highest level, moved by r²SCAN's step from its k-point to the true top, and the gap of 4.3 eV is HSE06's by our DFT code.", "The remaining notes are on the crystal's structure and ground state.", "The crystal's structure is within 0.1 Å of space group Immm.", "The gap in r²SCAN is typically 20 to 30% too narrow, by our tests."], "caution": "Some of these results are doubtful; see the notes after them.", "structure": {"cell": {"a": 8.462, "b": 4.896, "c": 4.402}, "sites": [["Sr", "4c", 0.125, 0.25, 0.2427], ["O", "4c", 0.3705, 0.25, 0.574], ["O", "4c", 0.3798, 0.25, 0.9135]], "relaxed_in": "r²SCAN", "starting_structure": "a calculated one from the Materials Project"}, "values": {"host_band_gap_eV": 4.25, "stable_charges": null, "transition_levels": [{"charges": "0/-1", "above_valence_band_eV": null, "below_conduction_band_eV": null}, {"charges": "-1/-2", "above_valence_band_eV": null, "below_conduction_band_eV": null}]}, "ground_state": {"method": "r²SCAN", "program": "our DFT code", "energy_above_hull_meV_per_atom": 23, "magnetic_order": "none"}, "notes_on_the_results": {"notes": ["As the Fermi level rises through the gap, the defect's charge seems to go from 0 to −1, then −2. (0/−1) isn't settled: at a charge of 0, a further hole may well be held like the one before it, but this method can't show by how much. (−1/−2) isn't settled: at a charge of −1, its hole might trap itself in so polar a crystal, and no distortion that would trap it was calculated. It isn't known whether the defect can turn positive.", "Counting from the valence-band top, the study from r²SCAN's energies, in the same gap, has (0/−1) not settled; (−1/−2) not settled. Not all of that study's levels are settled.", "At a charge of −2, its 8 nearest O (at first 2.54 to 2.60 Å away) move by up to 0.9 Å outwards.", "The study in r²SCAN has these doubts, which the hybrid hasn't tested. Two or more of the vacancy's holes can bond the anions around it in many ways, and the search began from few of those. In our tests on cations' vacancies a wider one lowered some states by over 1 eV, and changed the stable charges of 25 of 38, mostly by adding a positive one low in the gap. So at the charges that hold that many holes the energy may be too high, and a stable charge or a level may be missing or wrong.", "HSE06 often makes so wide a gap too narrow, by a few tenths of an eV or, in the widest, by over 2 eV, so levels may lie further from one edge or both than is given, and one just inside the true gap may be missed.", "The remaining notes are on the crystal's structure and ground state.", "The crystal's relaxation moved far from the starting structure.", "The crystal lies 23 meV per atom above another structure of this formula, one from OQMD in space group C2/c.", "Another structure of this formula, a measured one (COD 1010114) in space group I4/mmm, lies 13 meV per atom below the crystal."]}, "run_times": {"this_property": ["Our DFT code, r²SCAN single point, 2 runs (12 atoms): 8 s (48 k-points) and 10 s (216 k-points) on 4 vCPUs (AMD EPYC).", "Our DFT code, HSE06 single point with band energies (12 atoms, 75 k-points, bands at 3 k-points): 46 s on 16 vCPUs (AMD EPYC).", "Our DFT code, r²SCAN single point with band energies (12 atoms, 108 k-points, bands at 4 k-points): 9 s on 4 vCPUs (AMD EPYC).", "Our DFT code, r²SCAN DFPT Γ-point phonons, permittivity and Born charges with their ground state (12 atoms, 72 k-points, further k-points of its own for the field's response): 20 s on 16 vCPUs (AMD EPYC).", "pydefect, finite-size charge corrections, 9 runs: 2 to 4 s each on 4 vCPUs, summing to 22 s.", "Its runs, timed or not, include those on the perfect crystal, and the semilocal search for the defect's structures."]}}